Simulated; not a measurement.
{"formula": "Zn3N2", "space_group": "Ia-3", "property": "infrared spectrum", "method": {"name": "r²SCAN, from the harmonic vibrations at Γ and the Born charges", "program": "our DFT code", "known_error": "In our tests of r²SCAN on 200 measured infrared and Raman lines of 41 crystals, half of the frequencies were within 1.6% and nine in ten within 7%, soft ones worst, but no intensity was compared with a measurement."}, "notes": ["By symmetry, the optical modes are 4Ag + 4Eg + 14Tg, seen in Raman spectra alone; 16Tu, seen in infrared spectra alone; and 5Au + 5Eu, seen in neither."], "caution": "The crystal's structure or ground state is in some doubt; see the notes after the results.", "structure": {"cell": {"a": 9.717}, "sites": [["Zn", "48e", 0.0998, 0.1484, 0.6233], ["N", "8a", 0, 0, 0], ["N", "24d", 0.2706, 0, 0.25]], "relaxed_in": "r²SCAN", "starting_structure": "a calculated one from the Materials Project"}, "values": {"infrared_active_lines": 16, "strongest_line_cm-1": null}, "ground_state": {"method": "r²SCAN", "program": "our DFT code", "energy_above_hull_meV_per_atom": 0, "magnetic_order": "none"}, "notes_on_the_results": {"notes": ["In r²SCAN the least direct gap is only 0.12 eV, which is too small for us to rely on the response to a field. The response to a field didn't converge with the k-points. Our DFT code puts the error of ε∞ at 8.9. So the spectrum's numbers are only as calculated, and none but the number of lines counts as a value.", "Of the other modes, the infrared spectrum allows those at 94, 104, 124, 166, 168 and 187 cm⁻¹, and forbids those at 91, 96, 97, 106, 107, 118, 122, 124, 130, 130, 146, 163, 166, 179, 183, 194, 211 and 235 cm⁻¹. 18 more, from 235 to 565 cm⁻¹, aren't listed.", "The Born charges, as means over directions and each element's atoms, are 2.13 for Zn and −3.19 for N. A flat surface's strongest phonon polariton, at which the permittivity is −1, lies at 511 cm⁻¹.", "The lines are at their harmonic, transverse frequencies. Stability away from Γ wasn't calculated. Only some are described one by one, mostly the strongest. Intensities are areas, averaged over directions and for a mole of the formula as it's written. A relative one has the largest as 100. Only the main shares of the kinetic energy are given. A line with no motion named may still stretch bonds.", "The remaining notes are on the crystal's structure and ground state.", "Only estimates put some other structures of this formula higher, so one may still be lower. They rest partly on a stored DFT result in ABINIT's r²SCAN, shifted by a fit to the scale of our DFT code's r²SCAN, and partly on a structure that a learned potential relaxed, and DFT didn't.", "In r²SCAN, a gap as narrow as this crystal's is often half the real one, or less."]}, "run_times": {"this_property": ["Our DFT code, r²SCAN DFPT Γ-point phonons, permittivity and Born charges with their ground state (40 atoms, 5×5×5 k-mesh, 10×10×10 k-mesh for the field's response in a reduced basis): 20 min on 32 vCPUs (AMD EPYC).", "Our DFT code, r²SCAN DFPT permittivity and Born charges with their ground state (40 atoms, 7×7×7 k-mesh, 12×12×12 k-mesh for the field's response in a reduced basis): 9.2 min on one H100 GPU.", "Together these used 11 vCPU-hours and 9.2 min of an H100."]}}